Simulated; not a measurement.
{"formula": "CsTl2PbBr5", "space_group": "Immm", "property": "refractive index and optical absorption", "method": {"name": "r²SCAN+rVV10 by independent particles, moved to HSE06's gap, without excitons, local fields, phonons or spin–orbit coupling", "program": "dft", "known_error": "In our tests on 54 crystals with direct gaps over 1.2 eV, it missed the refractive index measured below the gap by 3% on average, while Abbe numbers were about a quarter too high, and absorption near the edge was often only half the measured."}, "notes": ["If p, d or f levels of Tl and Pb form a band edge, spin–orbit coupling mixes them, which can shrink the spread between polarisations.", "The onsets share the error of HSE06's gap. In our tests on ten halides of Tl or Pb, HSE06 without spin–orbit coupling missed the measured gap by 0.3 eV on average, either way.", "In our tests on five halides of Tl or Pb, HSE06's gap with the coupling was 0.4 to 1.0 eV narrower than the measured one.", "Coordinates of k are in the reciprocal axes of the conventional cell.", "The remaining notes are on the crystal's structure and ground state.", "Without spin–orbit coupling, the gap in r²SCAN+rVV10 of a halide of Tl or Pb is typically about 10% too narrow.", "With spin–orbit coupling a gap in r²SCAN+rVV10 is usually too narrow, so it needn't be nearer the real one than the gap without."], "caution": "Some of these results are doubtful; see the notes after them.", "structure": {"cell": {"a": 5.7, "b": 7.918, "c": 16.012}, "sites": [["Cs", "2a", 0, 0, 0], ["Tl", "4j", 0.5, 0, 0.2926], ["Pb", "2c", 0.5, 0.5, 0], ["Br", "2d", 0.5, 0, 0.5], ["Br", "8l", 0, 0.2543, 0.3622]], "relaxed_in": "r²SCAN+rVV10", "starting_structure": "a calculated one from the Alexandria database"}, "values": {"refractive_index_at_long_wavelengths": 2.06, "electronic_permittivity": 4.25, "refractive_index_at_589_nm": 2.19, "refractive_index_at_589_nm_by_polarisation": {"along a": 2.17, "along b": 2.13, "along c": 2.25}, "birefringence_at_long_wavelengths": 0.1, "birefringence_at_589_nm": 0.117, "abbe_number": 11, "onset_of_direct_absorption_at_1_per_μm_eV": 3.08, "onset_above_band_gap_eV": 0.02, "onset_of_direct_absorption_at_10_per_μm_eV": 3.47, "direct_absorption_at_589_nm_per_μm": 0, "efficiency_of_an_ideal_solar_cell_0.5_μm_thick_by_direct_absorption_percent": 3.7}, "ground_state": {"method": "r²SCAN+rVV10", "program": "dft", "energy_above_hull_meV_per_atom": 78, "magnetic_order": "none"}, "notes_on_the_results": {"notes": ["Every transition is moved up by 0.33 eV, which makes the least direct gap 3.06 eV, as in HSE06. That is also its band gap.", "The transition across r²SCAN+rVV10's least direct gap, at the zone-boundary point k = (0.5, 0, 0.5), is allowed: its Kane energy 2|p|²/m is 2.87 eV, as a mean over polarisations (7.2 along a, 0.00 along b and 1.4 along c).", "Some polarisation reaches 1 per μm at 3.06 eV, and at 3.60 eV all of them do, a spread of 0.54 eV. By axis, it is first reached at 3.06 eV along a, 3.60 eV along b and 3.17 eV along c.", "Up to 10 eV, the mean ε₂, smoothed by 0.1 eV, has peaks of 7.0 at 5.3 eV and 2.7 at 8.9 eV.", "Sunlight (AM1.5G) offers 1.6 mA/cm² above the band gap of 3.06 eV, of which a film 500 nm thick on a mirror, with no reflection at its front, absorbs 1.4. With only the radiative loss of a perfect absorber with that gap, a film's efficiency would be 3.7%.", "Spin–orbit coupling, which is left out, narrows the least direct gap by 0.70 eV, and may move the onsets by as much. The Abbe number would be lower, with the edge so near to blue light. A solar cell's efficiency could be far from this one."]}, "run_times": {"this_property": ["HSE06 single point with band energies (9 atoms, 32 k-points, bands at 3 k-points): 24 s on 16 vCPUs (Intel Xeon).", "r²SCAN+rVV10 single point with independent-particle optics (9 atoms, 48 k-points, 103 bands, k·p interpolation between the k-points): 1.9 min on 4 vCPUs (Intel Xeon).", "r²SCAN+rVV10 single point with independent-particle optics (9 atoms, 48 k-points, 1 k-point for the optics, 24 empty bands): 41 s on 4 vCPUs (Intel Xeon).", "Together these used 17 vCPU-minutes."]}}